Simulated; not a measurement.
{"formula": "HfPt2Zn2", "space_group": "Fddd", "property": "relaxed structure and formation energy", "method": {"name": "r²SCAN", "program": "our DFT code", "known_error": "On alloys and other crystals with few anions or none in our tests, it missed measured formation enthalpies by 0.05 eV per atom and volumes by 1.5% on average. Its competing phases and elements may have used any of our builds. Put on one zero, their energies agreed within 0.13 meV per atom in nine of ten, but about one magnetic run in fifty ended in another state."}, "notes": ["A learned potential took the relaxation's first steps, and DFT finished it. No distortion of lower symmetry was looked for, except any that an order of spins or orbitals brings, so the crystal may be unstable against one.", "The values with spin–orbit coupling rest on a further run, with no atom moved. All the others leave it out. In our tests on six compounds, our DFT code and VASP differed by 0.01 eV per atom on average in the coupling's effect on the formation energy.", "The hull is built from a list of measured and predicted phases of these elements, in the same method. Most of those were relaxed by a learned potential and then loosely by DFT, which in a few left the potential's cell as it was.", "In our tests the cohesive energies of 22 transition metals missed by 0.4 eV per atom on average, and a compound carries its elements' errors in proportion.", "The states at the Fermi level are averaged over about 0.1 eV.", "The formation energy is relative to hcp Hf, fcc Pt and hcp Zn.", "Our list of phases has no other structure of this formula, so none was compared."], "values": {"formation_energy_eV_per_atom": -0.766, "energy_above_hull_meV_per_atom": 62, "cohesive_energy_eV_per_atom": 4.9, "band_gap_eV": 0.0, "states_at_fermi_level_per_eV_per_atom": 0.16, "unenhanced_sommerfeld_coefficient_mJ_per_K2_per_mol_of_atoms": 0.37, "density_g_per_cm3": 14.16, "volume_Å3_per_atom": 16.41, "magnetic_order": "none", "formation_energy_with_spin_orbit_eV_per_atom": -0.75, "band_gap_with_spin_orbit_eV": 0.0, "states_at_fermi_level_with_spin_orbit_per_eV_per_atom": 0.16, "dimensions_of_bonding": 3, "is_polar": false, "nearest_neighbours_Å": {"Zn–Zn": 2.55, "Pt–Zn": 2.57, "Hf–Pt": 2.73}, "neighbours": {"Hf": "6 Pt (4 at 2.73 and 2 at 2.77 Å) and 8 Zn (4 at 3.12 and 4 at 3.13 Å)", "Pt": "5 Zn (2 at 2.57, 2 at 2.73 and 1 at 2.79 Å), 3 Hf (2 at 2.73 and 1 at 2.77 Å) and 4 Pt (2 at 3.11 and 2 at 3.14 Å)", "Zn": "2 Zn at 2.55 Å, 5 Pt (2 at 2.57, 2 at 2.73 and 1 at 2.79 Å) and 4 Hf (2 at 3.12 and 2 at 3.13 Å)"}, "lowest_mixture_of_other_formulas": [{"formula": "HfPt2Zn", "space_group": "Pmmn", "share_of_atoms": 0.533, "formation_energy_eV_per_atom": -0.991, "structure_is_from": "OQMD"}, {"formula": "PtZn3", "space_group": "I4/mmm", "share_of_atoms": 0.267, "formation_energy_eV_per_atom": -0.441, "structure_is_from": "the Materials Project"}, {"formula": "HfPtZn", "space_group": "Cmcm", "share_of_atoms": 0.2, "formation_energy_eV_per_atom": -0.908, "structure_is_by_analogy": true}], "energy_above_that_mixture_meV_per_atom": 62}, "structure": {"origin_choice": 2, "cell": {"a": 4.871, "b": 8.951, "c": 15.053}, "sites": [["Hf", "8a", 0.125, 0.125, 0.125], ["Pt", "16g", 0.125, 0.125, 0.3093], ["Zn", "16g", 0.125, 0.125, 0.4944]], "relaxed_in": "r²SCAN", "before_relaxation": {"source": "a calculated one from the Alexandria database", "space_group": "Fddd", "origin_choice": 2, "cell": {"a": 4.918, "b": 9.057, "c": 15.001}, "sites": [["Hf", "8a", 0.125, 0.125, 0.125], ["Pt", "16g", 0.125, 0.125, 0.3105], ["Zn", "16g", 0.125, 0.125, 0.4988]]}}, "notes_on_the_results": {"notes": ["No lower state came from starting with parallel spins.", "It has no gap, as the valence and conduction bands overlap, by at least 0.60 eV.", "With spin–orbit coupling it has no gap, as the valence and conduction bands overlap by at least 0.54 eV. Without it there is none, as they overlap by at least 0.60 eV. The two overlaps come from different k-points, so a change in them needn't all be the coupling's."]}, "run_times": {"relaxation_and_ground_state": ["The learned potential PET-MAD, first guess at the structure, which DFT may not use (10 atoms): 11 s on 4 vCPUs (AMD EPYC).", "Our DFT code, r²SCAN single point, 5 runs (10 atoms): from 19 s (192 k-points, light settings) to 46 s (600 k-points) on 4 vCPUs (Intel Xeon), summing to 2.6 min.", "Our DFT code, r²SCAN relaxation (10 atoms, 240 k-points, 6 steps): 8 s on 16 vCPUs (AMD EPYC).", "Our DFT code, r²SCAN single point with band energies, 2 runs (10 atoms, 320 k-points): 9 s (bands at 259 k-points) and 27 s (bands at 820 k-points) on 16 vCPUs.", "Our DFT code, r²SCAN single point with band energies, 2 runs (10 atoms, 320 k-points): 38 s (bands at 33 k-points) and 40 s (bands at 30 k-points) on 4 vCPUs (Intel Xeon).", "Our DFT code, r²SCAN single point with density of states (10 atoms, 120 k-points, 960-point k-mesh for the density of states): 7 s on 16 vCPUs (AMD EPYC).", "Our DFT code, r²SCAN+SOC single point with density of states (10 atoms, 120 k-points, 960-point k-mesh for the density of states): 24 s on 16 vCPUs (AMD EPYC).", "Our DFT code, r²SCAN+SOC single point with band energies (10 atoms, 120 k-points, bands at 13 k-points): 31 s on 16 vCPUs (Intel Xeon).", "Together these used 45 vCPU-minutes."]}}